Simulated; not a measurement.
{"formula": "Ca5Sn3H", "space_group": "I4/mcm", "property": "plasma frequency and Fermi velocity", "method": {"name": "r²SCAN", "program": "The DFT code and BoltzTraP2 26.3.1", "known_error": "In our tests on 28 metals, its plasma frequencies missed the measured ones by 13% in the median and were mostly too high, most of all in the magnets Fe and FeSn, at 1.7 and 2.6 times the measured."}, "notes": ["BoltzTraP2 interpolated the bands from 301 irreducible k-points. The sums over the Fermi surface are at 300 K, without spin–orbit coupling. The plasma frequency is Drude's, unscreened. All electrons are taken to have one mean free path λ, which isn't calculated. Correlations that make electrons heavier are left out.", "These are the figures of the magnetic order that is given, and can change much with that order."], "caution": "The crystal's structure or ground state is in some doubt; see the notes after the results.", "values": {"plasma_frequency_eV": 1.59, "rms_fermi_velocity_1e5_m_per_s": 2.0, "resistivity_times_mean_free_path_1e-16_ohm_m2": 43.4, "lowest_plasma_frequency_eV": 1.29, "highest_plasma_frequency_eV": 2.06, "resistivity_times_mean_free_path_along_best_axis_1e-16_ohm_m2": 27.7, "resistivity_times_mean_free_path_along_worst_axis_1e-16_ohm_m2": 60.6, "spin_polarisation_of_current_percent": -39}, "structure": {"cell": {"a": 8.163, "c": 14.96}, "sites": [["Ca", "4c", 0, 0, 0], ["Ca", "16l", 0.1617, 0.6617, 0.1517], ["Sn", "4a", 0, 0, 0.25], ["Sn", "8h", 0.3742, 0.8742, 0], ["H", "4b", 0, 0.5, 0.25]], "relaxed_in": "r²SCAN", "starting_structure": "a calculated one from the Materials Project"}, "ground_state": {"method": "r²SCAN", "program": "dft", "energy_above_hull_meV_per_atom": 0, "magnetic_order": "ferromagnetic", "kind_of_order_is_decided_in_this_method": false}, "notes_on_the_results": {"notes": ["The plasma frequency is 1.29 eV in the ab plane and 2.06 along c, with a root mean square of 1.59.", "The resistivity times λ is 60.6 × 10⁻¹⁶ Ω m² in the ab plane and 27.7 along c, with a harmonic mean of 43.4.", "The mean plasma frequency is 0.88 eV for the majority spin and 1.33 eV for the minority spin, which add in squares. In these sums the two spins have 0.29 and 0.38 states per eV and atom, with root-mean-square velocities of 1.68 and 2.21 × 10⁵ m/s. With one relaxation time, the current's spin polarisation is 39%, in favour of the minority spin.", "The remaining notes are on the crystal's structure and ground state.", "The magnetic order is undecided, since the lowest states are too close to rank with confidence. DFT often gives a metal weak moments that the real one lacks, so this one's may not be real."]}, "run_times": {"this_property": ["r²SCAN single point with band energies, 7 runs (18 atoms, 200 k-points, spin-polarised): from 25 s (bands at 22 k-points) to 1.8 min (bands at 320 k-points) on 16 vCPUs (AMD EPYC), summing to 8.3 min.", "BoltzTraP2, band interpolation and Boltzmann transport, 4 runs (18 atoms, 10 bands): from 3 s (22 irreducible k-points) to 3 s (301 irreducible k-points) on 4 vCPUs, summing to 12 s.", "Together these used 2.2 vCPU-hours."]}}